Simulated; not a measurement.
{"formula": "Pb2O3", "space_group": "R-3", "property": "point defect", "of": {"defect": "interstitial H"}, "method": {"name": "HSE06 supercell at one k-point, with the atoms held where r²SCAN+rVV10 left them after a search in PBEsol, and corrected for its size", "program": "VASP 6.6.1, with our DFT code for the band gap and the permittivities, and pydefect 0.10.1 for the correction"}, "notes": ["Charges from +1 to −3 were calculated, in a supercell of 60 atoms whose images lie 10.6 Å apart. There, at one mean-value k-point, away from Γ, VASP relaxed 19 defect structures with PBEsol, and then, with r²SCAN+rVV10, the best at each charge that the defect held. A relaxation stops, often at its first step in the second functional, once it is predicted to gain under 4 meV more in the first or 8 meV in the second, and that gain is counted. One that runs out of steps may have up to 50 meV left. The size correction (after Kumagai and Oba) uses a static permittivity of 15.2 to 15.6 by axis.", "Only its likeliest places were calculated, so a lower one may have been missed. Only the nearest neighbours are listed, so longer bonds may be left out.", "The remaining notes are on the crystal's structure and ground state.", "The gap in r²SCAN+rVV10 is typically 20 to 30% too narrow, by our tests."], "caution": "Some of these results are doubtful; see the notes after them.", "structure": {"cell": {"a": 5.712, "c": 17.947}, "sites": [["Pb", "6c", 0, 0, 0.1242], ["Pb", "6c", 0, 0, 0.3381], ["O", "18f", 0.0082, 0.3648, 0.9338]], "relaxed_in": "r²SCAN+rVV10", "starting_structure": "a calculated one from the Open Quantum Materials Database"}, "values": {"host_band_gap_eV": 2.28, "stable_charges": null, "transition_levels": [{"charges": "+1/-1", "above_valence_band_eV": null, "below_conduction_band_eV": null}]}, "ground_state": {"method": "r²SCAN+rVV10", "program": "our DFT code", "energy_above_hull_meV_per_atom": 38, "magnetic_order": "none"}, "notes_on_the_results": {"notes": ["VASP then ran HSE06 on seven of the defect's structures and on the perfect cell, with the atoms held. Those are the states that were stable in r²SCAN or might become so, and the hybrid hasn't tested any other charge. The valence-band top is the perfect cell's highest level, moved by r²SCAN's step from its k-point to the true top, and the gap of 2.3 eV is HSE06's by our DFT code. These values leave out spin–orbit coupling, which narrows the ground state's gap by 0.06 eV.", "The study in r²SCAN has these doubts. A charge more negative than −1 would be unusual for this defect, and isn't counted. Its last electrons may be trapped on the host's atoms beside it. H is bonded at −1 as it is at +1, so it isn't a hydride there, and the two electrons are on the host. Whether a charge more negative than −1 is stable isn't known, since that turns on an energy that this method can't give. The hybrid ran only on its structures, so a level beside a charge of −3 isn't settled here either.", "As the Fermi level rises through the gap, the defect's charge seems to go from +1 to −1, then −3. (+1/−1) isn't settled: at a charge of 0, the study in r²SCAN, with self-interaction taken out, traps its electron, and the hybrid binds it less than that study does, and by under 0.6 eV if at all, on a structure from that study. Whatever that state's energy, the charges +1 and −1 cross 1.72 eV above the valence-band top and 0.56 eV below the conduction-band bottom, so the donor level is at least that deep. The charge of −1 may not be stable at all, since the state at a charge of 0 may lie lower. (−1/−3) isn't settled, and came out 2.04 eV above the valence-band top and 0.24 eV below the conduction-band bottom. It takes more than one electron at once (negative U), and there the charge −2 lies 0.36 eV higher.", "Counting from the valence-band top, the study from r²SCAN+rVV10's energies, in the same gap, has (+1/−1) at 1.60 eV; (−1/−3) at 1.95 eV. Not all of that study's levels are settled.", "At a charge of +1, it has 1 O at 0.98 Å. At a charge of −1, it has 1 O at 0.98 Å, and one O atom has moved 0.9 Å towards it. At a charge of −3, it has 1 O at 1.00 Å, and 2 O atoms have moved 0.9 Å off their sites.", "At a charge of −3 at least one starting structure didn't settle, or rearranged the whole cell, and is left out. That near the conduction-band bottom, and at so high a charge, (−1/−3) may not lie in the gap at all, given the error of the correction for the cell's size. In r²SCAN+rVV10 the lowest state at a charge of −1 came from the proton's own structure, and lies 0.39 eV below the best from the other starting structures. From +1 to that state the H stays bonded to O, and one Pb–O bond lengthens from 2.13 to 2.54 Å.", "These further numbers aren't settled. A state at a charge of 0 isn't counted, since a carrier is bound less than in r²SCAN with its self-interaction taken out. If it is counted, then by HSE06's own states, at +1, 0, −1, −2 and −3, the metastable (+1/0) lies 0.29 eV below the conduction-band bottom.", "The remaining notes are on the crystal's structure and ground state.", "The crystal lies 38 meV per atom above another structure of this formula, one from the Materials Project in space group P2_1/c."], "on_the_method": {"known_error": "This sort of defect wasn't checked systematically, but donors' levels deeper than 0.1 eV were 0.3 eV from measured ones on average, and anion vacancies' 0.5 eV."}}, "run_times": {"this_property": ["Our DFT code, r²SCAN single point, 2 runs (10 atoms): 4 s (4×4×4 k-mesh) and 11 s (245 k-points) on 4 vCPUs (AMD EPYC).", "Our DFT code, r²SCAN single point with band energies, 4 runs (10 atoms): from 5 s (100 k-points, bands at 4 k-points) to 10 s (4×4×4 k-mesh, bands at 72 k-points) on 4 vCPUs (AMD EPYC), summing to 29 s.", "Our DFT code, HSE06 single point with band energies (10 atoms, 4×4×4 k-mesh, bands at 4 k-points): 57 s on 16 vCPUs (AMD EPYC).", "Our DFT code, r²SCAN DFPT Γ-point phonons, permittivity and Born charges with their ground state (10 atoms, 98 k-points, further k-points of its own for the field's response): 32 s on 16 vCPUs (AMD EPYC).", "pydefect, finite-size charge corrections, 39 runs: 1 to 4 s each on 4 vCPUs (AMD EPYC), summing to 98 s.", "Its runs, timed or not, include those on the perfect crystal, and the semilocal search for the defect's structures."]}}